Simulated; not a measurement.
{"formula": "ZrPt6Zn", "space_group": "P4/mmm", "property": "plasma frequency and Fermi velocity", "method": {"name": "r²SCAN", "program": "The DFT code and BoltzTraP2 26.3.1", "known_error": "In our tests on 28 metals, its plasma frequencies missed the measured ones by 13% in the median and were mostly too high, most of all in the magnets Fe and FeSn, at 1.7 and 2.6 times the measured."}, "notes": ["BoltzTraP2 interpolated the bands from 165 irreducible k-points. The sums over the Fermi surface are at 300 K, without spin–orbit coupling. The plasma frequency is Drude's, unscreened. All electrons are taken to have one mean free path λ, which isn't calculated. Correlations that make electrons heavier are left out."], "values": {"plasma_frequency_eV": 4.38, "rms_fermi_velocity_1e5_m_per_s": 4.11, "resistivity_times_mean_free_path_1e-16_ohm_m2": 11.7, "lowest_plasma_frequency_eV": 4.01, "highest_plasma_frequency_eV": 4.55, "resistivity_times_mean_free_path_along_best_axis_1e-16_ohm_m2": 11.1, "resistivity_times_mean_free_path_along_worst_axis_1e-16_ohm_m2": 12.9}, "structure": {"cell": {"a": 3.983, "c": 7.825}, "sites": [["Zr", "1a", 0, 0, 0], ["Pt", "1c", 0.5, 0.5, 0], ["Pt", "1d", 0.5, 0.5, 0.5], ["Pt", "4i", 0, 0.5, 0.2558], ["Zn", "1b", 0, 0, 0.5]], "relaxed_in": "r²SCAN", "starting_structure": "a calculated one from the Alexandria database"}, "ground_state": {"method": "r²SCAN", "program": "dft", "energy_above_hull_meV_per_atom": 0, "magnetic_order": "none"}, "notes_on_the_results": {"notes": ["The plasma frequency is 4.55 eV in the ab plane and 4.01 along c, with a root mean square of 4.38. On their own k-mesh, these sums have 0.67 states per eV and atom at the Fermi level.", "The resistivity times λ is 11.1 × 10⁻¹⁶ Ω m² in the ab plane and 12.9 along c, with a harmonic mean of 11.7."]}, "run_times": {"this_property": ["r²SCAN single point with band energies, 2 runs (8 atoms, 384 k-points): 14 s (bands at 72 k-points) and 14 s (bands at 165 k-points) on 4 vCPUs (AMD EPYC).", "r²SCAN single point with band energies (8 atoms, 384 k-points, bands at 320 k-points): 14 s on 16 vCPUs (AMD EPYC).", "BoltzTraP2, band interpolation and Boltzmann transport, 2 runs (8 atoms, 8 bands): 6 s (72 irreducible k-points) and 6 s (165 irreducible k-points) on 4 vCPUs (AMD EPYC).", "Together these used 6.4 vCPU-minutes."]}}